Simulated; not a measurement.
{"formula": "AgInTe2", "space_group": "P-4m2", "property": "band gap", "method": {"name": "HSE06, without phonons or spin–orbit coupling, but for the values that name the coupling", "program": "dft", "known_error": "In our tests on 80 compounds of Cu or Ag, HSE06 missed the measured gap by 0.35 eV on average, and was usually too narrow."}, "notes": ["The change that spin–orbit coupling makes to the gap is from HSE06 made self-consistent with it.", "The remaining notes are on the crystal's structure and ground state.", "The ground state's two gaps alone don't show whether spin–orbit coupling has inverted the bands."], "structure": {"cell": {"a": 4.518, "c": 6.544}, "sites": [["Ag", "1a", 0, 0, 0], ["In", "1c", 0.5, 0.5, 0.5], ["Te", "2g", 0, 0.5, 0.2431]], "relaxed_in": "r²SCAN+rVV10", "starting_structure": "a calculated one from the Alexandria database"}, "values": {"band_gap_eV": 0.69, "gap_type": "direct", "valence_top_at": "Γ", "conduction_bottom_at": "Γ", "least_direct_gap_eV": 0.69, "band_gap_with_spin_orbit_eV": 0.45, "least_direct_gap_with_spin_orbit_eV": 0.45}, "measured": ["Measured on AgInTe2 (chalcopyrite, I-42d): band gap 0.96 eV.", "Measured on AgInTe2 (I-42d): band gap 1.0 eV.", "Measured on AgInTe2 (chalcopyrite, I-42d): band gap 0.97 eV (300 K).", "Measured on AgInTe2 (I-42d): smallest direct gap 1.12 eV (300 K, absorption)."], "ground_state": {"method": "r²SCAN+rVV10", "program": "dft", "energy_above_hull_meV_per_atom": 10, "band_gap_eV": 0.26, "band_gap_with_spin_orbit_eV": 0.07, "magnetic_order": "none"}, "notes_on_the_results": {"notes": ["The remaining notes are on the crystal's structure and ground state.", "The crystal lies 10 meV per atom above another structure of this formula, a measured one (COD 1509412) in space group I-42d."]}, "run_times": {"this_property": ["HSE06 single point with band energies, 2 runs (4 atoms, 108 k-points): 14 s (bands at 2 k-points) and 20 s (bands at 3 k-points) on 16 vCPUs (AMD EPYC).", "HSE06 single point (4 atoms, 108 k-points): 21 s on 16 vCPUs (AMD EPYC).", "HSE06+SOC single point (4 atoms, 108 k-points): 57 s on 16 vCPUs (AMD EPYC).", "HSE06+SOC single point with band energies (4 atoms, 108 k-points, bands at 3 k-points): 2.4 min on 16 vCPUs (AMD EPYC).", "Together these used 69 vCPU-minutes."]}}